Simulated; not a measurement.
{"series": "HfCl*, on the clean faces of conductors", "what_changes": "the face", "about": "These values are gathered from the members' own records, and the series may have further members that aren't given here. A pair of members is compared in the methods that have both. The methods disagree on it if two put it in opposite orders, each by more than any stated margin, and it's otherwise too close to tell if one is within that margin. Signs are counted likewise. A percentage is null where the mean size is within the margin. Agreement between methods doesn't show that they're right.", "quantities": [{"quantity": "the energy of Hf(solid) + HCl(g) → HfCl* + 0.5 H2(g), in eV", "methods_and_checks": ["Plane-wave PAW DFT. rev-vdW-DF2 made the structures and vibrations, from starts that learned potentials proposed, and r²SCAN+rVV10, optB88-vdW and RPBE are single points on those structures. optB88-vdW is close kin to rev-vdW-DF2, so their agreement shows little, and RPBE has no dispersion, so it binds large fragments too weakly. A star marks what is adsorbed. Each fragment is alone in its cell on a clean face, where a film that grows is crowded and rough. Energies are electronic, with no zero-point energy unless they say so. Against 9 binding energies of H, O and small molecules on Ru, Rh and Ir, derived from measurements, the mean absolute error was 0.33 eV (29% of the mean size) in rev-vdW-DF2, 0.49 (43%) in r²SCAN+rVV10, 0.33 (29%) in optB88-vdW and 0.29 (25%) in RPBE. In rev-vdW-DF2, all of them were too strong. RPBE's error is mostly that of NH₃ and two alkanes, which it binds too weakly or not at all. In rev-vdW-DF2, 7 differences between them of over 0.2 eV (0.61 on average) were 25% off, and 100% had the right sign. So rev-vdW-DF2 missed our pass mark (0.2 eV and 25%, with differences under 50% off and 85% right in sign). Trends between faces are barely tested. No measured case had a halogen, a precursor or a large ligand, or was on Mo or a compound. In all 26 whole reactions that were checked against tabulated enthalpies (of metal halides, carbonyls and RuO₄), all four methods put the way from the gaseous precursor to the film too far uphill, by a mean 1.6 to 1.9 eV a molecule (47% to 57% of the mean size). Their spread doesn't show this error, and how it's shared among the steps is unknown."], "members": [{"member": "HfN(100)", "rev-vdW-DF2": -0.78, "r²SCAN+rVV10": -1.07, "optB88-vdW": -0.98, "RPBE": -0.31}, {"member": "HfSi(210)", "rev-vdW-DF2": -1.27, "r²SCAN+rVV10": -1.26, "optB88-vdW": -1.31, "RPBE": -0.88}], "agreement": {"margin": 0.05, "all methods but RPBE": {"on_each_member's_sign": {"agree": 2, "disagree": 0}, "on_each_pair's_order": {"agree": 1, "disagree": 0}}, "all methods": {"on_each_member's_sign": {"agree": 2, "disagree": 0}, "on_each_pair's_order": {"agree": 1, "disagree": 0}}, "r²SCAN+rVV10 against rev-vdW-DF2": {"on_each_member's_sign": {"agree": 2, "disagree": 0}, "on_each_pair's_order": {"agree": 1, "disagree": 0}, "mean_difference": -0.14, "mean_absolute_difference_as_percent_of_the_mean_size": 14.6, "mean_absolute_difference_in_changes_between_members_as_percent_of_their_mean_size": 61.2}, "optB88-vdW against rev-vdW-DF2": {"on_each_member's_sign": {"agree": 2, "disagree": 0}, "on_each_pair's_order": {"agree": 1, "disagree": 0}, "mean_difference": -0.12, "mean_absolute_difference_as_percent_of_the_mean_size": 11.7, "mean_absolute_difference_in_changes_between_members_as_percent_of_their_mean_size": 32.7}, "RPBE against rev-vdW-DF2": {"on_each_member's_sign": {"agree": 2, "disagree": 0}, "on_each_pair's_order": {"agree": 1, "disagree": 0}, "mean_difference": 0.43, "mean_absolute_difference_as_percent_of_the_mean_size": 42.0, "mean_absolute_difference_in_changes_between_members_as_percent_of_their_mean_size": 16.3}}}]}